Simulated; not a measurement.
{"molecule": "AlCpCl2", "what": "The cross section and rate for the ionisation of dichloro(cyclopentadienyl)aluminium by electrons, with its polarisability, in the gas", "formula": "C5H5AlCl2", "ligands": {"Cp": "cyclopentadienyl"}, "about": "Each species is calculated as one molecule in vacuum, in its lowest form found. Molecules are chosen to fill series, and some have never been made.", "series": ["The ions of MCpCl2, in the gas", "The ions of AlCl2X, in the gas", "The ions of AlCpX2, in the gas", "The ions of AlCpClₙ, in the gas"], "method": {"structure": "The lowest form found of the neutral, a singlet, from starts that the learned potential OrbMol-v2 proposed. It was relaxed in ωB97X-D3(BJ), in PySCF.", "cross_section": "The binary-encounter-Bethe (BEB) model of Kim and Rudd (Phys. Rev. A 50, 3954), a formula with no fitted constant, on the binding and kinetic energies of Hartree–Fock orbitals from PySCF 2.15.1. Those are in def2-TZVP. The level with the largest share (98%) of the orbital that ωB97X-D3(BJ)'s ion lacks is moved to ωB97M-V's vertical ionisation energy, as is any that lies above that, and the others keep Hartree–Fock's energies, which are often too deep. The rates depend strongly on those levels, so they're rougher than the peak. It's the total over all the ions that a collision gives, but leaves out excitation followed by autoionisation. Orbitals of like energies are listed together. Atoms beyond Ne have that basis uncontracted, and SBKJC core potentials, after Huo and Kim (Chem. Phys. Lett. 319, 576). Ionisation from those cores is left out.", "on_G₀W₀'s_levels": "The same sum, on ωB97X-D3(BJ)'s orbitals in that basis, with their binding energies from PySCF's G₀W₀ (density-fitted, by analytic continuation), and with no level moved. Each estimates a band of the photoelectron spectrum, without spin–orbit coupling, though beyond about 20 eV a real band often breaks up into satellites. Levels that DFT puts deeper than 40 eV only keep DFT's energies, and are marked so. A level's make-up is Löwdin's, in the free atoms' orbitals.", "dipole_and_polarisability": "ωB97M-V without its VV10 term, in PySCF, with all electrons in x2c-TZVPPall and diffuse functions. The polarisability is the electronic part alone, from the dipole in small static fields."}, "checks_against_measurements": ["On 13 measured peak cross sections of main-group molecules (etchants, CO2 and halides of Si, Ga, Ge and Sn), BEB on Hartree–Fock's levels is off by a mean of 1.54 Å² (20.6%), and it misses the limits that were set beforehand (20% in values, 50% in their differences, and 85% of those with the right sign). Its mean signed error is -9.8%, and its largest is 3.71 Å². Its differences between related molecules are 38% off, and 10 of the 11 that are clearly not zero have the right sign. On those 13, BEB on G₀W₀'s levels is off by 22.7%, and misses the limits too. On 7 more (alcohols, oxides of nitrogen and C2H2), which are too few to judge, the two are off by 12.5% and 20.6%, or 16.1% and 19.5% with a rough value for SiMe4.", "The rates, and the cross sections away from the peak, aren't checked.", "On 240 measured photoelectron bands up to 20 eV, of 50 small closed-shell molecules with no metal (matched in order), G₀W₀ is off by a mean of 0.24 eV (1.6%) and at most 1.0 eV, which passes the limit of 3% that was set beforehand. On 58 measured first bands of closed shells, many with heavy atoms, G₀W₀ is off by a mean of 0.15 eV (1.3%) and at most 0.5 eV, which passes the limit of 3% that was set beforehand. Radicals' aren't checked.", "On 16 measured polarisabilities (of hydrides, halides, three metallocenes and OsO4), ωB97M-V is off by a mean of 0.31 Å³ (3.6%), which passes the limit of 6% that was set beforehand, as do its trends. It had no case like this one, so this counts as unchecked."], "vertical_ionisation_energy_eV": {"ωB97M-V": 9.45, "PBE0-D3(BJ)": 9.23, "r²SCAN-D4": 9.05, "B2GP-PLYP-D3(BJ)": 9.46, "CCSD(T)": 9.53}, "Hartree–Fock_orbitals_[binding_eV,kinetic_eV,electrons]": [[9.7, 30.2, 2, "moved to the ionisation energy"], [10.3, 28.0, 2], [11.7, 24.3, 2], [11.9, 22.7, 2], [12.4, 22.7, 2], [12.6, 20.6, 2], [13.6, 22.2, 2], [14.4, 21.3, 2], [15.3, 36.7, 4], [16.1, 34.1, 4], [17.2, 20.7, 2], [20.3, 26.0, 2], [21.1, 35.9, 4], [27.3, 40.8, 4], [28.5, 15.4, 2], [28.9, 13.8, 2], [33.4, 36.3, 2], [306.8, 435.9, 10]], "BEB_cross_section_Å²": {"10 eV": 0.0853, "12 eV": 0.685, "15 eV": 2.75, "20 eV": 6.94, "30 eV": 12.9, "50 eV": 17.9, "70 eV": 18.8, "100 eV": 18.1, "200 eV": 14.1, "500 eV": 8.17, "1000 eV": 4.92}, "its_peak": {"eV": 72, "Å²": 18.8}, "BEB_rate_coefficient_for_Maxwellian_electrons_m³_per_s": {"kT = 2 eV": {"value": 4.5e-16, "with_the_methods'_highest_and_lowest_ionisation_energies": [4.4e-16, 5e-16]}, "kT = 3 eV": {"value": 3.7e-15, "with_the_methods'_highest_and_lowest_ionisation_energies": [3.7e-15, 4e-15]}, "kT = 5 eV": {"value": 2.5e-14, "with_the_methods'_highest_and_lowest_ionisation_energies": [2.5e-14, 2.6e-14]}, "kT = 10 eV": {"value": 1.3e-13, "with_the_methods'_highest_and_lowest_ionisation_energies": [1.3e-13, 1.3e-13]}}, "on_G₀W₀'s_levels": {"G₀W₀_levels_[binding_eV,kinetic_eV,electrons,make-up]": [[9.6, 31.4, 2, "68% C 2p, 29% Cl 3p"], [10.1, 29.5, 2, "77% C 2p"], [11.1, 25.0, 2, "86% Cl 3p"], [11.4, 22.9, 2, "99% Cl 3p"], [11.7, 22.8, 2, "94% Cl 3p"], [12.0, 20.8, 2, "71% Cl 3p"], [12.8, 22.5, 2, "76% Cl 3p"], [13.6, 21.5, 2, "70% Cl 3p"], [14.1, 37.2, 4, "78% C 2p"], [14.8, 34.8, 4, "70% C 2p, 27% H 1s"], [15.7, 21.4, 2, "70% C 2p"], [18.5, 26.4, 2, "57% C 2p, 29% H 1s"], [18.9, 36.8, 4, "49% C 2p, 26% C 2s"], [23.6, 41.5, 4, "55% C 2s, 30% C 2p"], [24.1, 15.7, 2, "82% Cl 3s"], [24.5, 13.8, 2, "82% Cl 3s"], [28.4, 36.7, 2, "59% C 2s, 26% C 2p"], [280.7, 435.4, 10, "99% C 1s", "DFT's"]], "BEB_cross_section_Å²": {"10 eV": 0.0578, "12 eV": 0.829, "15 eV": 3.38, "20 eV": 8.23, "30 eV": 15.0, "50 eV": 20.2, "70 eV": 21.0, "100 eV": 20.1, "200 eV": 15.5, "500 eV": 8.92, "1000 eV": 5.36}, "its_peak": {"eV": 69, "Å²": 21.0}, "BEB_rate_coefficient_for_Maxwellian_electrons_m³_per_s": {"kT = 2 eV": 5.3e-16, "kT = 3 eV": 4.5e-15, "kT = 5 eV": 2.9e-14, "kT = 10 eV": 1.5e-13}, "agreement": "Its first level, at 9.60 eV, is 2% above ωB97M-V's vertical ionisation energy. Its peak is 12% above that on Hartree–Fock's levels, and its rate at kT = 3 eV is 19% above theirs."}, "in_ωB97M-V": {"dipole_moment_D": 4.08, "mean_polarisability_Å³": 14.7}, "atoms_in_ωB97X-D3(BJ)_Å": "Al 0.000 0.000 0.000; C -2.193 0.301 -0.103; C -1.809 -0.750 -0.993; C -0.962 -0.192 -1.989; C -0.770 1.183 -1.684; C -1.552 1.490 -0.527; H -2.809 0.192 0.789; H -2.120 -1.792 -0.927; H -0.461 -0.744 -2.782; H -0.141 1.880 -2.238; H -1.593 2.452 -0.018; Cl 0.277 0.513 2.035; Cl 1.743 -1.068 -0.552", "run_times": ["ωB97X-D3(BJ) relaxations of a neutral species, with its vibrations, and its single points in four functionals and with spin–orbit coupling, and its ions at that structure, its Hartree–Fock orbitals and its dipole in small fields, in PySCF (13 atoms): 551 s on 8 vCPUs (AMD EPYC).", "ωB97X-D3(BJ) single points of a neutral and its cation, with the neutral's Hartree–Fock orbitals and G0W0 levels, in PySCF (13 atoms): 209 s on 8 vCPUs (AMD EPYC)."]}